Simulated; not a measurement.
{"formula": "ScAl2", "space_group": "Fd-3m", "property": "relaxed structure and ground state", "method": {"name": "r²SCAN+D4", "program": "dft", "in_general": "The crystal is relaxed with density functional theory in a plane-wave PAW code, using r²SCAN+D4, with spin. That is r²SCAN, a meta-GGA functional, with the D4 correction for dispersion forces. DFT starts from a learned potential's guess (PET-MAD or PET-OMat) where that lies near the starting structure, and from the starting structure too where the guess goes far. A few collinear magnetic orders are tried wherever a moment survives, and the relaxation keeps the starting symmetry unless such an order lowers it. All this is at 0 K, for perfectly ordered crystals, without zero-point energy, spin–orbit coupling or a Hubbard U. D4 adds an attraction between pairs of atoms, whose strength goes by their elements, their numbers of neighbours and their estimated charges, and a term for triples. For many elements the pairs' strength can change abruptly with the number of neighbours, which put steps of up to 40 meV per atom in the energies of their measured crystals as we scaled the cells. Such steps turned up with Be, Na, Mg, K, Ca, Cr, Mn, Fe, Co, Ni, Rb, Sr, Tc, Ru, Pd, In, Sn, Cs, Ba, Eu, Re, Os, Tl and Pb, though seldom with some of them. Smaller ones, of up to about 7 meV per atom, also turned up with some of the other elements, most often Mo and W."}, "structure": {"origin_choice": 2, "cell": {"a": 7.533}, "sites": [["Sc", "8a", 0.125, 0.125, 0.125], ["Al", "16d", 0.5, 0.5, 0.5]], "relaxed_in": "r²SCAN+D4", "starting_structure": "a calculated one from the Materials Project", "before_relaxation": {"space_group": "Fd-3m", "origin_choice": 2, "cell": {"a": 7.555}, "sites": [["Sc", "8a", 0.125, 0.125, 0.125], ["Al", "16d", 0.5, 0.5, 0.5]]}}, "values": {"volume_Å3_per_atom": 17.81, "density_g_per_cm3": 3.07, "formation_energy_eV_per_atom": -0.533, "band_gap_eV": 0.0, "magnetic_order": "none"}, "notes_on_the_results": {"notes": ["Relaxed ScAl₂: space group Fd-3m, 6 atoms in the primitive cell, 17.81 Å³ per atom, 3.07 g/cm³", "Neighbours: Sc has 12 Al at 3.12 Å and 4 Sc at 3.26 Å. Al has 6 Al at 2.66 Å and 6 Sc at 3.12 Å [icosahedron].", "Formation energy: −0.533 eV per atom, from hcp Sc (space group P6_3/mmc, ferromagnetic in r²SCAN+D4, unlike the real metal; the moments lower it by about 40 meV per atom) and fcc Al (space group Fm-3m).", "Magnetism: no moments. No lower state came from starting with parallel or opposed spins.", "Band gap (r²SCAN+D4): none, so it is a metal. The density of states at the Fermi level, averaged over about 0.1 eV, is 0.56 per eV per atom."]}, "run_times": {"this_calculation": ["r²SCAN+D4 single point, 11 runs: from 4 s (6 atoms, 7×7×7 k-mesh, light settings) to 10 s (12 atoms, 256 k-points, spin-polarised, light settings) on 4 vCPUs, summing to 66 s.", "r²SCAN+D4 single point (12 atoms, 216 k-points, spin-polarised, light settings): 6 s on 16 vCPUs (AMD EPYC).", "r²SCAN+D4 relaxation (6 atoms, 7×7×7 k-mesh, 3 steps): 5 s on 4 vCPUs (AMD EPYC).", "r²SCAN+D4 single point with band energies (6 atoms, 432 k-points, bands at 83 k-points): 7 s on 4 vCPUs (Intel Xeon).", "Together these used 6.8 vCPU-minutes."]}}